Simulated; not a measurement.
{"material": "amorphous SiO₂/largely crystalline HfO₂ with an oxide layer of 50% Sr and 50% Zr, at 10.9×10¹⁴ cations/cm²", "family": "thinner and thicker dipole layers between amorphous silica and largely crystalline hafnia", "design": {"dopant": "Zr", "codopant": "Sr", "share": 50, "cations": 12}, "added_cations_1e14_per_cm2": {"Sr": 5.44, "Zr": 5.44}, "method": "Learned potentials made this structure. NEP89 quenched the two films, and PET-MAD relaxed them, and then, with every mass set to 25 u, melted the middle of the stack at 5000 K, held it at 3200 K for 4.5 ps, cooled it to 1400 K in 9 ps and then to 100 K, and relaxed it. r²SCAN at 500 eV (PAW, Γ point, dipole correction) then relaxed it for up to 12 steps, towards 0.12 eV/Å. Atoms tagged 0 stayed where the potentials put them, and those tagged 2 moved as one body. The undoped stacks' and crystalline oxides' values were calculated beforehand in the DFT code, with the same PAW files. A threshold shift is the vacuum step of a blank, which is the same stack with a layer of HfO₂, less this stack's. The blank's layer has as many cations as this one. What HSE06 adds to the blank is taken from a blank with eight. No cell was tested for whether bonds still join the silica to the hafnia.", "check_against_measurements": "At this dose the method failed its check. With La, Al and Y, mean shifts from the blank were 0.37 V off, where predicting no shift gives 0.29, though the three came out in the measured order. From the stack with no layer, which wasn't the check's zero, they were 0.20 V off. The measured values were interpolated or scaled from other doses, and the other elements and quantities are unchecked at this one. Measured with Sr alone, in other stacks: the most negative of five caps of unknown dose (Kirsch et al., Applied Physics Letters, 2008), whose shifts were 0.25 to 0.6 V in size (Sivasubramani et al., VLSI Symposium 2007). No measured shift was compared for Zr.", "limits": "There is no silicon channel, gate metal or fixed charge, and the layer was put at the interface by hand. The potentials have no explicit long-range electrostatics. PET-MAD's energies favour large dipoles more than r²SCAN's do, so it probably exaggerates differences between layers. The slab's free faces can set its gap. The melt's height is fixed by an assumed volume for each oxide, which the added thickness mostly repeats.", "note": "This is one small glass. Its step scatters from glass to glass by 0.6 to 1.2 V, depending on the layer, so only the mean of many is a prediction. A state's shares are as the DFT code divides it among the atoms, and another division would give other shares.", "zero_of_the_shifts": "The blank only adds HfO₂ to HfO₂, which should shift nothing, yet its vacuum step lies 0.41 ± 0.05 V from that of the stack with no layer, for an unknown cause. So the zero of these shifts is unsure by about that much, and those from the blank were mostly more negative than the measured ones.", "threshold_shift_of_all_cells_V": {"mean": -0.906, "standard_error": 0.074, "cells": 127, "mean_from_the_stack_with_no_layer": -0.501}, "r2SCAN": {"vacuum_step_hafnia_less_silica_eV": -1.197, "slab_gap_eV": 4.213, "highest_filled_state_shares": {"O": 0.94, "Si": 0.0, "Hf": 0.05, "Sr": 0.0, "Zr": 0.01}, "lowest_empty_state_shares": {"O": 0.44, "Si": 0.0, "Hf": 0.51, "Sr": 0.02, "Zr": 0.03}, "threshold_shift_V": -1.35, "largest_force_left_eV_per_angstrom": 0.116, "dopants": {"Sr": {"effective_coordination_number": 5.55, "oxygen_bond_angstrom": 2.571, "share_of_its_oxygens_on_Si": 0.34, "share_of_its_oxygens_on_Hf": 0.66}, "Zr": {"effective_coordination_number": 4.99, "oxygen_bond_angstrom": 2.067, "share_of_its_oxygens_on_Si": 0.38, "share_of_its_oxygens_on_Hf": 0.5}}, "Si_O_Si_bridges": 42, "oxygens_on_one_Si": 12, "O_O_bonds": 0}, "structure_from_the_learned_potentials": {"cell_angstrom": [10.5, 10.5, 31.0], "elements": "O O Si O O O O Si Si O O Si O O O Si O O Si Si Si O O Si O O O Si O O Si Si O O O O O Si Si O O O Si Si O O Si O O Si O O O O O O O O O Si O Si Si O O O O Si Si O O Si Hf O O O Hf Hf O O O Hf O Hf O Hf Hf O O Hf Hf O O O O Hf O O O O Hf Hf O Hf Hf O O O O O O O O O Hf Hf Hf Hf O O O O O Hf O O Hf O O O O Hf O O O Hf Hf O O O Hf O O O Sr O Zr Zr O Zr O O O Sr O O Zr O O O Zr Sr Zr O Sr O O Sr O O O O Sr O", "tags": "100010111010110001101101111100110011101101010001000101011110010100001000112212121111212222222122211212122112112211121222122111111112122211221221111111111111111111111111111111", "positions_angstrom": [[8.47, 2.308, 10.853], [0.514, 7.755, 8.256], [7.578, 5.099, 6.295], [5.448, 2.96, 7.649], [9.626, 10.431, 11.198], [6.96, 9.418, 6.077], [0.322, 7.213, 12.456], [10.051, 6.426, 15.475], [3.338, 0.094, 9.72], [1.35, 4.02, 5.71], [2.398, 1.294, 13.33], [0.034, 3.964, 6.695], [0.549, 2.101, 10.932], [3.116, 9.161, 13.213], [3.249, 5.728, 5.94], [6.077, 6.374, 8.548], [7.47, 6.648, 5.721], [8.378, 5.999, 12.167], [9.735, 1.346, 10.41], [3.808, 7.034, 6.705], [7.223, 1.941, 11.826], [0.15, 4.703, 12.347], [5.039, 7.69, 5.876], [8.258, 9.902, 11.855], [9.999, 6.224, 10.122], [7.247, 9.532, 10.647], [6.032, 1.402, 10.826], [5.357, 6.699, 11.525], [6.71, 7.757, 7.981], [0.316, 5.029, 7.886], [6.176, 0.017, 9.928], [2.177, 10.366, 12.647], [4.504, 6.445, 8.079], [2.979, 3.756, 7.782], [10.075, 2.466, 13.999], [2.509, 0.091, 11.095], [6.783, 3.065, 12.876], [4.164, 3.02, 8.606], [9.907, 5.977, 11.728], [7.326, 1.321, 15.562], [4.05, 3.232, 5.458], [1.994, 5.79, 9.567], [5.555, 2.891, 6.042], [10.262, 8.496, 13.27], [9.461, 0.794, 8.889], [3.743, 1.508, 9.014], [9.966, 0.881, 7.359], [4.733, 9.804, 9.936], [0.534, 10.145, 7.046], [2.902, 4.169, 6.19], [2.411, 9.718, 8.786], [6.181, 6.476, 10.153], [6.595, 4.036, 5.53], [5.714, 5.646, 12.658], [0.008, 2.388, 7.082], [5.272, 10.03, 14.338], [5.403, 8.177, 12.25], [3.782, 6.392, 11.188], [0.729, 9.766, 13.123], [0.559, 6.25, 8.897], [9.084, 4.483, 6.129], [4.666, 8.75, 13.582], [1.488, 8.949, 7.7], [4.282, 4.1, 9.824], [8.576, 0.774, 6.549], [6.12, 1.372, 5.867], [6.996, 5.216, 7.83], [7.029, 0.372, 6.803], [3.108, 5.044, 10.494], [2.605, 8.134, 6.814], [6.599, 0.377, 8.428], [6.583, 7.89, 6.357], [9.748, 8.996, 16.895], [2.674, 9.234, 21.831], [6.486, 5.539, 25.534], [1.567, 0.291, 23.728], [1.913, 3.957, 21.204], [2.678, 9.038, 24.01], [3.282, 5.256, 17.03], [9.344, 3.79, 23.53], [7.907, 0.093, 20.017], [4.51, 5.124, 18.559], [4.081, 0.97, 16.404], [9.094, 3.881, 21.357], [4.044, 2.041, 25.498], [5.782, 6.989, 15.972], [0.092, 0.288, 25.115], [4.097, 0.292, 23.534], [9.292, 2.041, 25.49], [2.681, 2.041, 24.019], [7.928, 5.539, 24.006], [9.291, 5.544, 25.486], [6.487, 9.034, 25.535], [2.687, 2.165, 21.884], [1.235, 2.039, 25.542], [5.342, 0.286, 25.119], [4.094, 3.788, 23.535], [8.208, 8.861, 21.922], [0.238, 0.533, 19.88], [6.813, 3.787, 23.727], [3.838, 7.41, 21.276], [5.341, 7.286, 25.113], [8.021, 9.543, 17.499], [5.342, 3.787, 25.12], [7.93, 2.038, 24.012], [8.001, 5.491, 21.951], [2.867, 5.589, 21.944], [1.564, 3.789, 23.729], [6.275, 5.172, 15.197], [5.064, 6.18, 20.288], [9.342, 7.288, 23.523], [6.814, 0.288, 23.725], [8.774, 2.025, 18.026], [5.097, 9.072, 21.08], [4.145, 0.295, 21.369], [0.089, 3.789, 25.118], [9.297, 10.477, 21.361], [2.678, 5.541, 24.012], [1.234, 5.542, 25.536], [9.346, 0.293, 23.528], [5.406, 1.684, 20.64], [4.092, 7.286, 23.528], [6.487, 2.035, 25.539], [0.247, 2.033, 18.52], [2.128, 2.422, 17.726], [7.658, 3.703, 19.958], [1.615, 9.313, 19.852], [3.149, 0.279, 19.528], [0.123, 5.33, 21.432], [5.319, 3.309, 18.3], [10.293, 0.333, 16.179], [0.089, 7.288, 25.11], [7.604, 0.616, 12.705], [1.561, 7.289, 23.718], [4.044, 9.037, 25.485], [7.928, 9.038, 24.004], [4.085, 1.671, 18.229], [6.088, 6.182, 17.798], [6.812, 7.288, 23.717], [1.236, 9.036, 25.535], [9.43, 7.076, 21.359], [9.293, 9.04, 25.48], [4.042, 5.542, 25.49], [0.219, 3.273, 20.054], [6.692, 8.397, 19.361], [5.046, 8.678, 17.047], [9.221, 1.909, 15.704], [7.35, 4.941, 13.556], [0.952, 9.091, 17.937], [7.132, 1.741, 19.33], [3.204, 4.053, 19.781], [4.291, 7.511, 14.612], [10.249, 8.053, 14.874], [5.489, 4.047, 21.495], [8.943, 5.498, 14.834], [8.507, 1.972, 21.855], [1.084, 2.951, 12.716], [5.909, 0.641, 18.158], [8.62, 6.909, 19.641], [0.084, 8.75, 21.026], [1.82, 4.068, 16.289], [2.909, 9.316, 16.267], [6.369, 10.094, 16.28], [8.723, 8.749, 12.87], [2.589, 5.978, 13.458], [10.408, 3.426, 16.786], [2.704, 7.654, 19.687], [8.285, 5.13, 17.989], [2.59, 4.158, 11.74], [9.646, 6.917, 16.96], [7.113, 8.257, 15.445], [1.04, 5.824, 15.422], [4.639, 2.061, 14.298], [2.441, 3.638, 14.505]]}, "structure_after_r2SCAN": {"cell_angstrom": [10.5, 10.5, 31.0], "elements": "O O Si O O O O Si Si O O Si O O O Si O O Si Si Si O O Si O O O Si O O Si Si O O O O O Si Si O O O Si Si O O Si O O Si O O O O O O O O O Si O Si Si O O O O Si Si O O Si Hf O O O Hf Hf O O O Hf O Hf O Hf Hf O O Hf Hf O O O O Hf O O O O Hf Hf O Hf Hf O O O O O O O O O Hf Hf Hf Hf O O O O O Hf O O Hf O O O O Hf O O O Hf Hf O O O Hf O O O Sr O Zr Zr O Zr O O O Sr O O Zr O O O Zr Sr Zr O Sr O O Sr O O O O Sr O", "tags": "100010111010110001101101111100110011101101010001000101011110010100001000112212121111212222222122211212122112112211121222122111111112122211221221111111111111111111111111111111", "positions_angstrom": [[8.538, 2.229, 10.903], [0.514, 7.755, 8.256], [7.578, 5.099, 6.295], [5.448, 2.96, 7.649], [9.681, 10.334, 11.156], [6.96, 9.418, 6.077], [0.36, 7.002, 12.449], [10.14, 6.277, 15.435], [3.377, 0.072, 9.702], [1.35, 4.02, 5.71], [2.414, 1.16, 13.369], [0.034, 3.964, 6.695], [0.633, 1.979, 10.915], [3.205, 9.073, 13.192], [3.249, 5.728, 5.94], [6.077, 6.374, 8.548], [7.47, 6.648, 5.721], [8.352, 5.963, 12.14], [9.788, 1.274, 10.416], [3.808, 7.034, 6.705], [7.294, 1.836, 11.86], [0.001, 4.474, 12.226], [5.039, 7.69, 5.876], [8.326, 9.791, 11.825], [9.979, 6.184, 10.097], [7.29, 9.46, 10.621], [6.088, 1.318, 10.867], [5.399, 6.619, 11.533], [6.71, 7.757, 7.981], [0.316, 5.029, 7.886], [6.218, -0.038, 9.925], [2.236, 10.256, 12.631], [4.504, 6.445, 8.079], [2.979, 3.756, 7.782], [10.17, 2.352, 14.008], [2.606, 0.05, 11.103], [6.837, 2.948, 12.919], [4.164, 3.02, 8.606], [9.878, 5.844, 11.686], [7.402, 1.246, 15.569], [4.05, 3.232, 5.458], [2.005, 5.822, 9.56], [5.555, 2.891, 6.042], [10.33, 8.324, 13.226], [9.461, 0.794, 8.889], [3.743, 1.508, 9.014], [9.966, 0.881, 7.359], [4.767, 9.766, 9.893], [0.534, 10.145, 7.046], [2.902, 4.169, 6.19], [2.411, 9.718, 8.786], [6.201, 6.427, 10.147], [6.595, 4.036, 5.53], [5.725, 5.524, 12.64], [0.008, 2.388, 7.082], [5.328, 9.954, 14.359], [5.504, 8.091, 12.266], [3.812, 6.377, 11.193], [0.808, 9.575, 13.033], [0.559, 6.25, 8.897], [9.084, 4.483, 6.129], [4.749, 8.675, 13.58], [1.488, 8.949, 7.7], [4.266, 4.089, 9.832], [8.576, 0.774, 6.549], [6.12, 1.372, 5.867], [6.996, 5.216, 7.83], [7.029, 0.372, 6.803], [3.099, 5.056, 10.491], [2.605, 8.134, 6.814], [6.599, 0.377, 8.428], [6.583, 7.89, 6.357], [9.819, 8.844, 16.86], [2.79, 9.096, 21.806], [6.634, 5.386, 25.518], [1.715, 0.138, 23.712], [2.068, 3.799, 21.2], [2.826, 8.884, 23.994], [3.359, 5.056, 17.036], [9.492, 3.636, 23.514], [8.059, -0.062, 20.02], [4.622, 5.008, 18.544], [4.242, 0.963, 16.43], [9.25, 3.746, 21.35], [4.192, 1.888, 25.483], [5.865, 6.959, 15.982], [0.24, 0.134, 25.1], [4.245, 0.138, 23.518], [9.441, 1.887, 25.474], [2.829, 1.887, 24.003], [8.076, 5.385, 23.991], [9.439, 5.39, 25.47], [6.636, 8.88, 25.519], [2.817, 1.995, 21.872], [1.383, 1.886, 25.527], [5.491, 0.132, 25.104], [4.243, 3.634, 23.519], [8.36, 8.7, 21.904], [0.399, 0.427, 19.918], [6.962, 3.633, 23.712], [3.947, 7.266, 21.257], [5.49, 7.132, 25.097], [8.122, 9.428, 17.509], [5.49, 3.633, 25.104], [8.078, 1.884, 23.996], [8.143, 5.341, 21.935], [3.014, 5.434, 21.919], [1.713, 3.635, 23.713], [6.367, 5.153, 15.186], [5.176, 6.036, 20.285], [9.49, 7.134, 23.507], [6.962, 0.134, 23.709], [8.934, 1.806, 18.015], [5.209, 8.926, 21.07], [4.262, 0.149, 21.353], [0.238, 3.635, 25.102], [9.45, 10.322, 21.354], [2.826, 5.387, 23.997], [1.382, 5.388, 25.521], [9.494, 0.139, 23.512], [5.52, 1.546, 20.615], [4.24, 7.133, 23.513], [6.635, 1.882, 25.523], [0.385, 1.909, 18.546], [2.233, 2.257, 17.709], [7.829, 3.547, 19.939], [1.746, 9.174, 19.81], [3.288, 0.146, 19.499], [0.273, 5.198, 21.438], [5.505, 3.236, 18.312], [10.337, 0.094, 15.982], [0.237, 7.135, 25.094], [7.689, 0.495, 12.709], [1.709, 7.136, 23.702], [4.192, 8.883, 25.469], [8.076, 8.884, 23.989], [4.228, 1.612, 18.282], [6.162, 6.116, 17.794], [6.96, 7.134, 23.702], [1.384, 8.882, 25.519], [9.569, 6.929, 21.337], [9.442, 8.886, 25.464], [4.191, 5.388, 25.474], [0.375, 3.156, 20.054], [6.84, 8.253, 19.394], [5.103, 8.631, 17.014], [9.319, 1.747, 15.699], [7.403, 4.851, 13.54], [1.033, 9.016, 17.903], [7.294, 1.589, 19.342], [3.375, 3.838, 19.775], [4.38, 7.442, 14.61], [10.334, 7.886, 14.828], [5.65, 3.917, 21.468], [9.049, 5.351, 14.761], [8.66, 1.824, 21.834], [1.12, 2.865, 12.702], [6.031, 0.544, 18.177], [8.75, 6.733, 19.624], [0.216, 8.596, 20.968], [1.906, 3.902, 16.254], [2.979, 9.403, 16.187], [6.468, 10.033, 16.303], [8.802, 8.622, 12.816], [2.731, 5.889, 13.511], [10.511, 3.27, 16.797], [2.812, 7.499, 19.664], [8.341, 4.992, 17.956], [2.547, 4.188, 11.732], [9.714, 6.765, 16.914], [7.213, 8.198, 15.45], [1.126, 5.668, 15.408], [4.723, 1.966, 14.266], [2.528, 3.531, 14.452]]}, "run_times": ["melt and quench of 2 cells with the learned potential PET-MAD, 64 runs (174 atoms): 2,868 to 5,263 s each on 4 vCPUs (AMD EPYC, Intel Xeon).", "r²SCAN relaxation, 127 runs (174 atoms): 126 to 1,047 s each on 16 vCPUs (AMD EPYC, Intel Xeon).", "HSE06 single point, 4 runs (174 atoms): 421 to 773 s each on 16 vCPUs (AMD EPYC)."]}